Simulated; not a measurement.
{"material": "amorphous Sn₆₉In₂₃Al₈ oxide", "family": "amorphous oxide semiconductors", "design": {"base": "Sn", "second": "Al", "second_percent": 8, "third": "In", "third_percent": 23, "fourth": null, "fourth_percent": 0}, "nominal_atomic_percent": {"Al": 2.81, "In": 8.08, "O": 64.85, "Sn": 24.25}, "method": "One cell of this glass, which learned potentials quenched from the melt and DFT then relaxed. One cell's values scatter about the glass's. Springs kept the hot anions from pairing. So fast a quench leaves more disorder than a real glass has, and the composition may really crystallise or unmix. VASP then calculated the cells in r²SCAN+rVV10 at one k-point, without spin. A cell counts as relaxed if no force is over 0.15 eV/Å. A learned potential proposes how the ions follow a strain or a field, and directions in which it slides are pinned. That can leave one cell's modulus a fifth too high. The moduli are Voigt's averages, an upper bound. Neighbours are counted within 1.32 times the cation's usual distance to its three nearest anions, and their means are over the cations. The mean bond length averages each kind of bond's median. The formation energy is from the elements' crystals and molecules, whose runs had their own cutoff and k-meshes, with no correction. The electrons' responses are plain r²SCAN's. ε∞ is from our DFT code, by perturbation theory on a 3×3×3 mesh, with the cells as VASP had relaxed them. The ions' part of κ is VASP's, with Born charges from a finite field at one k-point. The spectrum is VASP's, of independent electrons on a 3×3×3 mesh, with the empty bands raised by HSE06's shift. Tauc's line is fitted where α is 30,000 to 200,000 per cm, and no gap is given where it ends well below the cells' lowest transitions. The index is at 633 nm, from our DFT code's ε∞, with that spectrum's dispersion.", "check_against_measurements": {"summary": "Against measurements on dense films and bulk glasses of oxides and oxynitrides, this method's mean error, and its root-mean-square error in a change, were: density 1% low and 5% (45 cases); Young's modulus 18% low and 21% (29 cases); index 1% high and 3% (34 cases); dielectric constant κ 3% low and 37% (76 cases); Tauc gap 13% low and 23% (31 cases, and 1 with no value). Over amorphous materials of all sorts, they were 1% high and 2% for 50 bond lengths, and 1% high and 13% for 53 coordination numbers. No formation energy or thermal conductivity was compared. Those cases had ε∞ from VASP's finite field at one k-point, so the index and κ with our DFT code's ε∞ haven't been compared with measurements.", "properties": {"density": {"bar": "met", "least_change_taken_as_resolved": "12%"}, "Young's modulus": {"bar": "missed, with an error in a change of 21% (23% among films), against a bar of 11% and 64% for predicting no change", "least_change_taken_as_resolved": "26%"}, "refractive index": {"bar": "missed, with an error in a change of 4.1% among films, against a bar of 3.5% and 19% for predicting no change", "least_change_taken_as_resolved": "7%"}, "dielectric constant κ": {"bar": "missed, with an error in a change of 37% (45% among films), against a bar of 15% and 90% for predicting no change", "least_change_taken_as_resolved": "57%"}, "mean bond length": {"bar": "missed, with an error in a change of 2.7% among films, against a bar of 2% and 22% for predicting no change", "least_change_taken_as_resolved": "4%"}, "mean coordination number": {"bar": "missed, with an error in a change of 13% (15% among films), against a bar of 10% and 69% for predicting no change", "least_change_taken_as_resolved": "17%"}}}, "atoms_in_the_cell": {"Al": 2, "In": 8, "O": 63, "Sn": 24}, "density_g_per_cm3": 6.339, "youngs_modulus_gpa": 103.003, "mean_coordination": 5.588, "mean_bond_length_angstrom": 2.064, "formation_energy_ev_per_atom": -1.815, "static_dielectric_constant": 13.272, "refractive_index": 2.103, "bulk_modulus_gpa": 108.71, "shear_modulus_gpa": 38.374, "electronic_dielectric_constant": 4.186, "hse06_gap_between_levels_at_gamma_ev": 2.113, "failures": [], "structure_from_the_learned_potential": {"cubic_cell_side_angstrom": 10.837, "positions_angstrom": {"Al": [[4.588, 5.03, 8.127], [9.961, 9.882, 4.468]], "In": [[7.521, 10.18, 2.973], [3.133, 1.829, 7.836], [0.556, 9.396, 1.933], [8.802, 6.588, 4.071], [2.582, 8.79, 9.992], [5.761, 8.343, 0.049], [8.803, 2.139, 1.296], [10.581, 4.284, 6.564]], "O": [[10.635, 8.265, 3.631], [2.353, 10.835, 10.243], [8.895, 4.041, 0.079], [4.651, 4.148, 3.8], [4.714, 4.576, 6.395], [9.618, 2.942, 2.955], [10.618, 5.526, 4.67], [8.035, 8.506, 4.243], [1.657, 3.233, 3.855], [9.631, 5.863, 2.285], [10.801, 6.27, 7.309], [2.79, 10.518, 7.436], [1.7, 0.369, 2.252], [7.289, 6.455, 5.793], [3.991, 1.259, 3.083], [1.668, 5.826, 2.719], [7.127, 5.171, 3.471], [6.589, 2.611, 4.886], [7.406, 9.01, 1.243], [1.35, 2.35, 8.905], [1.681, 7.816, 0.684], [5.166, 1.26, 0.052], [1.848, 4.309, 6.834], [8.281, 0.725, 10.641], [10.03, 9.085, 6.123], [9.123, 8.818, 8.732], [0.861, 4.236, 1.008], [0.847, 5.682, 9.807], [3.932, 5.098, 0.548], [4.474, 8.333, 6.177], [9.685, 7.686, 0.177], [4.245, 9.761, 1.179], [10.665, 0.085, 7.948], [10.602, 1.986, 0.135], [6.137, 5.43, 8.728], [8.681, 6.087, 9.336], [6.761, 9.342, 6.827], [6.642, 2.935, 9.627], [0.812, 10.756, 4.973], [5.187, 7.028, 3.791], [2.368, 8.711, 3.3], [6.824, 9.733, 9.557], [3.408, 6.283, 8.431], [7.753, 3.902, 6.715], [3.009, 2.585, 0.68], [4.031, 3.477, 8.807], [10.651, 10.014, 0.029], [5.88, 3.676, 1.517], [5.646, 9.683, 3.892], [4.452, 8.668, 9.274], [5.078, 0.746, 8.067], [9.722, 3.665, 8.426], [8.56, 0.133, 5.232], [7.119, 1.299, 2.408], [4.456, 7.293, 1.389], [1.187, 8.305, 8.51], [1.692, 8.071, 5.978], [6.735, 6.376, 0.748], [9.646, 10.455, 2.785], [3.097, 2.037, 5.684], [2.709, 6.026, 5.177], [10.119, 2.56, 5.654], [7.912, 1.021, 7.714]], "Sn": [[3.068, 4.052, 5.174], [6.409, 4.684, 5.32], [5.47, 5.637, 2.194], [4.79, 9.667, 7.571], [10.355, 7.198, 9.061], [0.11, 3.722, 10.029], [8.281, 2.027, 5.913], [0.526, 0.684, 9.728], [2.046, 1.241, 4.05], [8.676, 9.539, 10.616], [2.08, 5.836, 0.721], [6.249, 8.132, 5.243], [5.634, 2.408, 3.103], [4.262, 8.643, 2.87], [2.0, 6.424, 7.138], [4.693, 3.277, 10.7], [6.608, 0.932, 9.458], [1.388, 7.179, 4.178], [3.391, 0.722, 1.069], [0.128, 4.34, 2.917], [8.642, 5.984, 0.589], [7.792, 4.351, 8.764], [1.036, 9.743, 6.823], [8.617, 10.02, 7.196]]}}, "structure_relaxed_by_dft": {"cubic_cell_side_angstrom": 10.815, "positions_angstrom": {"Al": [[4.579, 5.019, 8.117], [9.948, 9.862, 4.451]], "In": [[7.502, 10.161, 2.981], [3.117, 1.828, 7.812], [0.548, 9.357, 1.916], [8.801, 6.579, 4.083], [2.583, 8.783, 9.978], [5.75, 8.314, 0.037], [8.776, 2.142, 1.29], [10.563, 4.262, 6.56]], "O": [[10.604, 8.237, 3.632], [2.348, 0.017, 10.203], [8.879, 4.037, 0.092], [4.632, 4.142, 3.774], [4.713, 4.554, 6.386], [9.591, 2.93, 2.963], [10.608, 5.506, 4.673], [8.001, 8.479, 4.225], [1.655, 3.217, 3.839], [9.616, 5.844, 2.295], [10.775, 6.254, 7.295], [2.781, 10.498, 7.406], [1.691, 0.36, 2.238], [7.264, 6.451, 5.803], [3.988, 1.237, 3.075], [1.688, 5.815, 2.716], [7.119, 5.164, 3.473], [6.573, 2.605, 4.876], [7.376, 9.001, 1.243], [1.346, 2.359, 8.886], [1.668, 7.805, 0.684], [5.158, 1.251, 0.043], [1.854, 4.284, 6.824], [8.27, 0.731, 10.604], [9.998, 9.059, 6.106], [9.101, 8.803, 8.716], [0.868, 4.233, 1.008], [0.851, 5.683, 9.789], [3.936, 5.082, 0.544], [4.446, 8.304, 6.164], [9.668, 7.678, 0.194], [4.216, 9.734, 1.15], [10.628, 0.094, 7.924], [10.587, 1.984, 0.154], [6.125, 5.427, 8.724], [8.662, 6.083, 9.324], [6.736, 9.335, 6.797], [6.641, 2.936, 9.61], [0.809, 10.724, 4.958], [5.161, 7.01, 3.782], [2.356, 8.699, 3.3], [6.813, 9.71, 9.534], [3.396, 6.268, 8.426], [7.763, 3.908, 6.695], [3.016, 2.6, 0.699], [4.025, 3.466, 8.791], [10.63, 9.993, 0.021], [5.893, 3.669, 1.513], [5.611, 9.675, 3.886], [4.447, 8.65, 9.241], [5.064, 0.755, 8.039], [9.704, 3.658, 8.422], [8.538, 0.132, 5.198], [7.11, 1.296, 2.406], [4.425, 7.27, 1.381], [1.177, 8.305, 8.501], [1.688, 8.052, 5.971], [6.724, 6.374, 0.775], [9.628, 10.422, 2.761], [3.106, 2.018, 5.66], [2.721, 6.011, 5.169], [10.122, 2.524, 5.665], [7.891, 1.028, 7.687]], "Sn": [[3.064, 4.038, 5.157], [6.404, 4.679, 5.317], [5.45, 5.62, 2.201], [4.771, 9.655, 7.542], [10.334, 7.191, 9.045], [0.121, 3.715, 10.014], [8.27, 2.023, 5.885], [0.514, 0.69, 9.704], [2.046, 1.227, 4.036], [8.655, 9.525, 10.602], [2.092, 5.831, 0.723], [6.22, 8.113, 5.225], [5.619, 2.399, 3.092], [4.243, 8.634, 2.852], [1.995, 6.404, 7.125], [4.702, 3.271, 10.676], [6.594, 0.933, 9.429], [1.386, 7.157, 4.176], [3.377, 0.726, 1.054], [0.13, 4.323, 2.915], [8.629, 5.976, 0.601], [7.782, 4.351, 8.746], [1.024, 9.719, 6.813], [8.593, 10.002, 7.18]]}}, "run_times": ["r²SCAN response to a field in our DFT code, 4 runs (97 to 102 atoms): 27 to 30 s each on one H100."]}